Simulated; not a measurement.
{"formula": "BaCaGeO4", "space_group": "P2_1/m", "property": "relaxed structure and formation energy", "method": {"name": "r²SCAN", "program": "dft", "known_error": "On oxides and halides in our tests, it missed measured formation enthalpies by 0.07 eV per atom and volumes by 1% on average. Its competing phases and elements may have used any of our builds. Put on one zero, their energies agreed within 0.13 meV per atom in nine of ten, but about one magnetic run in fifty ended in another state."}, "notes": ["A learned potential took the relaxation's first steps, and DFT finished it. No distortion of lower symmetry was looked for, except any that an order of spins or orbitals brings, so the crystal may be unstable against one.", "The hull is built from a list of measured and predicted phases of these elements, in the same method. Most of those were relaxed by a learned potential and then loosely by DFT, which in a few left the potential's cell as it was.", "A label such as O1 counts that element's sites, in the structure's order.", "The formation energy is relative to bcc Ba, fcc Ca, diamond Ge and O₂ molecules.", "Our list of phases has no other structure of this formula, so none was compared.", "The gap in r²SCAN is typically 20 to 30% too narrow, by our tests."], "values": {"formation_energy_eV_per_atom": -2.702, "energy_above_hull_meV_per_atom": 64, "cohesive_energy_eV_per_atom": 5.47, "band_gap_eV": 4.48, "gap_is_direct": true, "least_direct_gap_eV": 4.48, "density_g_per_cm3": 4.63, "volume_Å3_per_atom": 16.1, "magnetic_order": "none", "dimensions_of_bonding": 3, "is_polar": false, "nearest_neighbours_Å": {"Ge–O": 1.74, "Ca–O": 2.34, "Ba–O": 2.54}, "neighbours": {"Ba": "8 O at 2.54 to 3.06 Å", "Ca": "6 O at 2.34 to 2.54 Å [distorted CaO₆ trigonal prism; 2 more O at 3.24 Å]", "Ge": "4 O (1 at 1.74, 1 at 1.76 and 2 at 1.77 Å) [GeO₄ tetrahedron, angles 100 to 113°]", "O1": "1 Ge at 1.76 Å, 1 Ca at 2.46 Å and 3 Ba (1 at 2.64 and 2 at 3.06 Å)", "O2": "1 Ge at 1.74 Å, 1 Ca at 2.38 Å and 1 Ba at 2.54 Å", "O3": "1 Ge at 1.77 Å, 2 Ca at 2.34 and 2.54 Å and 2 Ba at 2.83 and 2.95 Å"}, "shortest_distances_of_other_pairs_Å": {"Ca–Ge": 2.99, "Ba–Ge": 3.47, "Ba–Ca": 3.53, "Ca–Ca": 3.61}, "lowest_mixture_of_other_formulas": [{"formula": "Ba3CaGe2O8", "space_group": "P-3m1", "share_of_atoms": 0.667, "formation_energy_eV_per_atom": -2.747, "structure_is_from": "Alexandria"}, {"formula": "Ca2GeO4", "space_group": "Pnma", "share_of_atoms": 0.333, "formation_energy_eV_per_atom": -2.803, "structure_is_from": "the Materials Project"}], "energy_above_that_mixture_meV_per_atom": 64}, "structure": {"cell": {"a": 5.714, "b": 5.837, "c": 7.109, "beta": 108.07}, "sites": [["Ba", "2e", 0.2133, 0.25, 0.4312], ["Ca", "2e", 0.3042, 0.25, 0.9625], ["Ge", "2e", 0.7536, 0.25, 0.8271], ["O", "2e", 0.9375, 0.25, 0.6685], ["O", "2e", 0.9496, 0.25, 0.0695], ["O", "4f", 0.456, 0.5179, 0.2171]], "relaxed_in": "r²SCAN", "before_relaxation": {"source": "a calculated one from the Alexandria database", "space_group": "P2_1/m", "cell": {"a": 5.8, "b": 5.942, "c": 7.163, "beta": 107.86}, "sites": [["Ba", "2e", 0.2153, 0.25, 0.4319], ["Ca", "2e", 0.3056, 0.25, 0.964], ["Ge", "2e", 0.7571, 0.25, 0.8283], ["O", "2e", 0.9408, 0.25, 0.6686], ["O", "2e", 0.9534, 0.25, 0.0701], ["O", "4f", 0.4528, 0.5195, 0.2162]]}}, "notes_on_the_results": {"notes": ["Through its 8 O, Ba shares faces with 2 Ca, edges with 4 Ba and 3 Ge, and corners with 2 Ba, 6 Ca and 2 Ge. Through its 6 O, Ca shares faces with 2 Ba, edges with 2 Ca and 2 Ge, and corners with 6 Ba and 2 Ge. Through its 4 O, Ge shares edges with 3 Ba and 2 Ca, and corners with 2 Ba and 2 Ca.", "No moments survive from a start with parallel spins.", "The band gap is direct, at Γ."]}, "run_times": {"relaxation_and_ground_state": ["The learned potential PET-MAD, first guess at the structure, which DFT may not use (14 atoms): 12 s on 4 vCPUs (Intel Xeon).", "r²SCAN single point (14 atoms, 48 k-points, spin-polarised): 19 s on 4 vCPUs (AMD EPYC).", "r²SCAN single point (14 atoms, 200 k-points): 11 s on 16 vCPUs (AMD EPYC).", "r²SCAN relaxation (14 atoms, 48 k-points, 5 steps): 8 s on 16 vCPUs (AMD EPYC).", "r²SCAN single point with band energies (14 atoms, 48 k-points, bands at 102 k-points): 16 s on 16 vCPUs (AMD EPYC).", "r²SCAN single point with band energies (14 atoms, 48 k-points, bands at 5 k-points): 16 s on 4 vCPUs (AMD EPYC).", "Together these used 12 vCPU-minutes."]}}